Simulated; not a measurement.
{"formula": "BaAgSeF", "space_group": "P4/nmm", "property": "vacancy", "of": {"defect": "Se vacancy", "charge": 0}, "method": {"name": "r²SCAN supercell, relaxed in a fixed cell", "program": "dft", "known_error": "In 25 pure metals the vacancy's energy was 0.3 eV from the measured one on average and up to 1.1 eV off, and five vacancies other than O's in compounds with a gap were 0.2 to 1.1 eV too low; no alloy or metallic compound was checked, and of magnetic compounds only two oxides, whose O vacancies were 0.3 and 0.9 eV too high."}, "notes": ["It is in a supercell of 64 atoms that repeats every 12.3 Å.", "In the compound the chemical potential of Se is at most its element's, and wherever it is lower, the vacancy costs less by as much.", "Only the neutral defect was calculated, though in a crystal with a gap a charged one may cost less.", "The remaining notes are on the crystal's structure and ground state.", "r²SCAN puts Cu's and Ag's filled d levels too high, so such a compound's gap is typically 0.6 to 1.1 eV too narrow, and can close."], "structure": {"origin_choice": 2, "cell": {"a": 4.354, "c": 9.489}, "sites": [["Ag", "2a", 0.75, 0.25, 0], ["Ba", "2c", 0.25, 0.25, 0.3411], ["Se", "2c", 0.25, 0.25, 0.8185], ["F", "2b", 0.75, 0.25, 0.5]], "relaxed_in": "r²SCAN", "starting_structure": "a calculated one from the Materials Project"}, "values": {"formation_energy_with_its_atom_put_in_its_element_eV": 2.62, "the_same_with_no_atom_moved_eV": 3.2, "element_as": "trigonal Se (space group P3_121)", "change_of_net_moment_muB": 0.0}, "ground_state": {"method": "r²SCAN", "program": "dft", "energy_above_hull_meV_per_atom": 0, "magnetic_order": "none"}, "notes_on_the_results": {"notes": ["Relaxing moves the nearest atoms: 4 Ag by 0.29 Å inwards.", "The crystal's gap in r²SCAN is 1.75 eV, and the vacancy leaves no level deep in it, and no free electrons or holes. Its filled levels lie up to about 0.2 eV above the valence band, so any electrons that it frees lie there or lower.", "A learned potential (PET-OMat) gave DFT its first guess, and found no other low minimum by pushing the atoms around this vacancy."]}, "run_times": {"this_property": ["The learned potential PET-OMat, relaxations of a supercell with a vacancy (63 atoms, 1 defect position): 42 s on 16 vCPUs (AMD EPYC).", "r²SCAN relaxation in a fixed cell, 2 runs (9 k-points, 5 steps): 40 s (63 atoms) and 41 s (64 atoms) on 16 vCPUs (AMD EPYC).", "r²SCAN single point, 3 runs (63 atoms): from 24 s (16 k-points) to 37 s (9 k-points, spin-polarised) on 16 vCPUs (AMD EPYC), summing to 93 s.", "r²SCAN single point, 3 runs: from 6 s (8 atoms, 72 k-points) to 54 s (63 atoms, 9 k-points) on 4 vCPUs (AMD EPYC), summing to 68 s.", "Together these used 62 vCPU-minutes.", "Its runs, timed or not, include those on the perfect crystal, but not any shared ones behind its element's energy."]}}